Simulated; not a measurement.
{"formula": "RuOBrCl", "space_group": "Imm2", "property": "effective masses", "method": {"name": "r²SCAN+rVV10 without spin–orbit coupling or phonons, as the bare bands' conductivity masses, averaged over each edge's carriers at 300 K", "program": "The DFT code and BoltzTraP2 26.3.1", "known_error": "We have no test on magnets, whose masses depend strongly on the functional."}, "notes": ["The layers lie in the ab plane.", "A carrier's mass is the harmonic mean over directions.", "The distance to the next band is the least at one k-point, among the states within 0.1 eV of the edge.", "The masses are averaged over magnetic domains.", "The moments are held in their order, which a real crystal may have lost at 300 K. Another order, even of nearly the same energy, can halve or double a heavy mass.", "Values are capped at 50 mₑ. A heavier mass is only rough, and the interpolation's noise can make it far too light.", "The remaining notes are on the crystal's structure and ground state.", "Without a U, the gap in r²SCAN+rVV10 of a compound with moments on an open d shell can be several times too narrow.", "r²SCAN+rVV10 can choose the wrong magnetic order, or give one to a crystal that really has none."], "caution": "Some of these results are doubtful; see the notes after them.", "structure": {"cell": {"a": 3.623, "b": 3.67, "c": 11.656}, "sites": [["Ru", "2a", 0, 0, 0], ["O", "2b", 0, 0.5, 0.001], ["Br", "2b", 0, 0.5, 0.3514], ["Cl", "2b", 0, 0.5, 0.6375]], "relaxed_in": "r²SCAN+rVV10", "starting_structure": "a calculated one from the Open Quantum Materials Database"}, "values": {"electron_mass_mₑ": 0.5, "electron_masses_by_direction_mₑ": {"along b": 0.17, "along a": 7.7, "along c": "over 50"}, "electron_mass_within_layers_mₑ": 0.33, "electron_density_of_states_mass_mₑ": 6.2, "effective_density_of_conduction_states_at_300_K_per_cm3": 3.9e+20, "distance_to_the_next_conduction_band_of_its_spin_eV": 0.01, "hole_mass_mₑ": 0.59, "hole_masses_by_direction_mₑ": {"along b": 0.21, "along a": 6.1, "along c": 13}, "hole_mass_within_layers_mₑ": 0.4, "hole_density_of_states_mass_mₑ": 4.6, "effective_density_of_valence_states_at_300_K_per_cm3": 2.5e+20, "distance_to_the_next_valence_band_of_its_spin_eV": 0.0}, "ground_state": {"method": "r²SCAN+rVV10", "program": "dft", "energy_above_hull_meV_per_atom": 3, "magnetic_order": "antiferromagnetic"}, "notes_on_the_results": {"notes": ["Electrons: 0.17 mₑ along b, 7.73 along a and 63 along c, with a harmonic mean of 0.50. Within the layers the mass runs from 0.17 mₑ along b to 7.73 along a, with a harmonic mean of 0.33. Their density-of-states mass, with all bands and valleys, is 6.25 mₑ. At the edge's own wavevector, the next band of its spin lies 0.08 eV higher. Among the states within 0.1 eV of the edge, that vertical distance falls to about 0.01 eV.", "The gap of these bands, 0.82 eV, is well under HSE06's, 1.98, so a light band's mass is probably too light.", "The magnetic cell is twice as large as the crystal's primitive cell. That folds the bands, so the next band can be the same one, brought from another wavevector.", "The remaining notes are on the crystal's structure and ground state.", "The ground state leaves out spin–orbit coupling, which is strong on Ru, and can change or remove the moments, and with them the order and any gap."]}, "run_times": {"this_property": ["r²SCAN+rVV10 single point with band energies, 6 runs (8 atoms, 288 k-points, spin-polarised): from 9 s (bands at 258 k-points) to 20 s (bands at 109 k-points) on 16 vCPUs, summing to 80 s.", "BoltzTraP2, band interpolation and Boltzmann transport (8 atoms, 10 bands, 596 irreducible k-points): 9 s on 4 vCPUs (AMD EPYC).", "Together these used 22 vCPU-minutes."]}}